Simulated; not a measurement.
{"formula": "V3O(PO4)3", "space_group": "P2_1/m", "property": "electric field gradients and quadrupole couplings", "method": {"name": "r²SCAN+U (U = 1 eV on V)", "program": "dft", "known_error": "In our tests on 74 crystals, none a known magnet or with a U, 83 quadrupole couplings lay typically 10% from the measured ones, but small ones can be far off, and in four salts with nearly degenerate d orbitals Fe's Mössbauer splittings were mostly 1.6 to 3 times too large."}, "notes": ["The gradients are for atoms at rest. Vzz is the tensor's principal value of largest size. A coupling is the size of eQVzz/h, for the isotope's tabulated quadrupole moment Q (Stone, IAEA, INDC(NDS)-0833, 2021). A site's number counts its element's sites in the structure's order.", "The gradients are those of the magnetic state, whose order, uneven filling of the orbitals or slight distortion can give a site a gradient or an asymmetry that the structure's symmetry forbids. Where it makes a site's atoms differ, the largest is given. An NQR line leaves out the hyperfine field of that order, which would split it.", "The remaining notes are on the crystal's structure and ground state.", "In our tests on oxides, the gap in r²SCAN with a U missed measured ones by 0.5 eV on average, and was about as often too wide as too narrow.", "r²SCAN+U can choose the wrong magnetic order, or give one to a crystal that really has none."], "caution": "Some of these results are doubtful; see the notes after them.", "values": {"sites": {"V1": {"Vzz_1e21_V_per_m2": 6.57, "asymmetry": 0.94, "Vzz_axis": "at 88° to its shortest bond (to O)", "isotope": "51V", "quadrupole_coupling_size_MHz": 8.25, "highest_NQR_line_MHz": 1.6}, "V2": {"Vzz_1e21_V_per_m2": 12.0, "asymmetry": 0.29, "Vzz_axis": "at 14° to its shortest bond (to O)", "isotope": "51V", "quadrupole_coupling_size_MHz": 15.1, "highest_NQR_line_MHz": 3.2}, "V3": {"Vzz_1e21_V_per_m2": 7.46, "asymmetry": 0.27, "Vzz_axis": "towards a neighbouring O", "isotope": "51V", "quadrupole_coupling_size_MHz": 9.38, "highest_NQR_line_MHz": 1.99}, "P1": {"Vzz_1e21_V_per_m2": -3.03, "asymmetry": 0.82}, "P2": {"Vzz_1e21_V_per_m2": 3.56, "asymmetry": 0.17}, "P3": {"Vzz_1e21_V_per_m2": 4.07, "asymmetry": 0.54}, "O1": {"Vzz_1e21_V_per_m2": 8.79, "asymmetry": 0.59, "isotope": "17O", "quadrupole_coupling_size_MHz": 5.44, "highest_NQR_line_MHz": 1.54}, "O2": {"Vzz_1e21_V_per_m2": 10.2, "asymmetry": 0.46, "isotope": "17O", "quadrupole_coupling_size_MHz": 6.31, "highest_NQR_line_MHz": 1.82}, "O3": {"Vzz_1e21_V_per_m2": -9.9, "asymmetry": 0.92, "isotope": "17O", "quadrupole_coupling_size_MHz": 6.13, "highest_NQR_line_MHz": 1.64}, "O4": {"Vzz_1e21_V_per_m2": 7.45, "asymmetry": 0.61, "isotope": "17O", "quadrupole_coupling_size_MHz": 4.61, "highest_NQR_line_MHz": 1.3}, "O5": {"Vzz_1e21_V_per_m2": 10.2, "asymmetry": 0.39, "isotope": "17O", "quadrupole_coupling_size_MHz": 6.34, "highest_NQR_line_MHz": 1.85}, "O6": {"Vzz_1e21_V_per_m2": 2.43, "asymmetry": 0.63, "isotope": "17O", "quadrupole_coupling_size_MHz": 1.5, "highest_NQR_line_MHz": 0.423}, "O7": {"Vzz_1e21_V_per_m2": 9.47, "asymmetry": 0.58, "isotope": "17O", "quadrupole_coupling_size_MHz": 5.86, "highest_NQR_line_MHz": 1.66}, "O8": {"Vzz_1e21_V_per_m2": 8.63, "asymmetry": 0.23, "isotope": "17O", "quadrupole_coupling_size_MHz": 5.34, "highest_NQR_line_MHz": 1.59}, "O9": {"Vzz_1e21_V_per_m2": 9.45, "asymmetry": 0.07, "isotope": "17O", "quadrupole_coupling_size_MHz": 5.85, "highest_NQR_line_MHz": 1.75}, "O10": {"Vzz_1e21_V_per_m2": 9.77, "asymmetry": 0.21, "isotope": "17O", "quadrupole_coupling_size_MHz": 6.05, "highest_NQR_line_MHz": 1.8}}}, "structure": {"cell": {"a": 7.542, "b": 6.31, "c": 10.158, "beta": 98.84}, "sites": [["V", "2a", 0, 0, 0], ["V", "2e", 0.2112, 0.25, 0.5529], ["V", "2e", 0.6419, 0.25, 0.8143], ["P", "2e", 0.267, 0.25, 0.2282], ["P", "2e", 0.2979, 0.25, 0.8727], ["P", "2e", 0.7872, 0.25, 0.5236], ["O", "2e", 0.0881, 0.25, 0.1302], ["O", "2e", 0.2202, 0.25, 0.3739], ["O", "2e", 0.3414, 0.25, 0.7267], ["O", "2e", 0.496, 0.25, 0.9454], ["O", "2e", 0.6696, 0.25, 0.6314], ["O", "2e", 0.864, 0.25, 0.9083], ["O", "2e", 0.9896, 0.25, 0.5926], ["O", "4f", 0.1976, 0.0507, 0.9], ["O", "4f", 0.2459, 0.552, 0.5614], ["O", "4f", 0.3733, 0.0536, 0.2069]], "relaxed_in": "r²SCAN+U (U = 1 eV on V)", "starting_structure": "a calculated one from the Materials Project"}, "ground_state": {"method": "r²SCAN+U", "program": "dft", "energy_above_hull_meV_per_atom": 48, "magnetic_order": "ferromagnetic", "kind_of_order_is_decided_in_this_method": false}, "notes_on_the_results": {"notes": ["By Löwdin's projections, V1's d orbitals hold 3.17 electrons, and dxy + dx²−y² − (dxz + dyz)/2 − dz² is +0.23, with z along the axis of Vzz; V2's d orbitals hold 3.07 electrons, and dxy + dx²−y² − (dxz + dyz)/2 − dz² is +0.51, with z along the axis of Vzz; V3's d orbitals hold 3.10 electrons, and dxy + dx²−y² − (dxz + dyz)/2 − dz² is +0.61, with z along the axis of Vzz. These counts move charge from anions to cations, so they compare only between sites with like neighbours, and to about 0.03 electron. A positive imbalance makes Vzz more positive, but uneven p orbitals, which aren't counted, often outweigh it.", "Where the asymmetry is near 1, Vzz's sign and axis say little.", "The remaining notes are on the crystal's structure and ground state.", "The magnetic order is undecided, since the lowest states are too close to rank with confidence.", "The electrons with a U may settle in several states, and this is the lowest that a search found in this cell."]}, "run_times": {"this_property": ["r²SCAN+U single point with electric field gradients (38 atoms, 96 k-points, spin-polarised): 88 s on 16 vCPUs (AMD EPYC).", "r²SCAN+U single point (38 atoms, 96 k-points, spin-polarised): 2.0 min on 16 vCPUs (AMD EPYC).", "Together these used 56 vCPU-minutes."]}}